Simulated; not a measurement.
{"formula": "PaTe2Cl2", "space_group": "C2/m", "property": "Bader charges", "method": {"name": "r²SCAN+rVV10, with Bader's analysis of the density", "program": "our DFT code", "known_error": "In our tests on over 100 crystals, our DFT code's and VASP's mean charges of an element differed by 0.01 e in the median, and by about 0.3 e at most, in perchlorates, where our DFT code's match a calculation with all the electrons."}, "notes": ["A Bader charge is not an oxidation state: in a salt it's usually smaller, and in an alloy it also counts how the atoms share the space.", "Our own script averages the atoms' charges, and gives any maximum of the density on a bond between two like atoms of a non-metal or metalloid to those atoms.", "Electrons between the atoms, as in an electride, count as an atom's unless the density has a maximum there.", "The values leave out spin–orbit coupling.", "The remaining notes are on the crystal's structure and ground state.", "Few compounds of Pa have been made, so a missing competing phase is likelier than usual.", "A partly filled 5f shell has several states in r²SCAN, and a calculation can end in one that is up to 0.1 eV per atom above the lowest, with another gap and another ranking of the magnetic orders. In our tests, r²SCAN's volumes for metals with moments on uranium, plutonium or americium ran from 6% too small to 15% too large.", "The ground state's moments on protactinium are the spins alone, without the orbital moments that spin–orbit coupling brings. The real moments on protactinium, and their order, may be quite different, and in many such metals they vanish.", "DFT can miss strong correlation in the 5f bands of protactinium, so the real states at the Fermi level may be quite different.", "Without a U, r²SCAN+rVV10 can turn an insulating oxide or halide with moments into a metal.", "r²SCAN+rVV10 can give a metal moments that are too large, or that the real one lacks, and can choose the wrong order."], "caution": "The crystal's structure or ground state is in some doubt; see the notes after the results.", "values": {"mean_charges_e": {"Pa": 2.15, "Te": -0.41, "Cl": -0.66}, "mean_basin_volumes_Å3": {"Pa": 20.1, "Te": 36.9, "Cl": 29.2}}, "structure": {"cell": {"a": 6.967, "b": 13.302, "c": 7.237, "beta": 114.31}, "sites": [["Pa", "4g", 0, 0.146, 0], ["Te", "4i", 0.1347, 0, 0.3723], ["Te", "4i", 0.3838, 0, 0.1384], ["Cl", "8j", 0.206, 0.2193, 0.7629]], "relaxed_in": "r²SCAN+rVV10", "starting_structure": "a calculated one from the Alexandria database"}, "ground_state": {"method": "r²SCAN+rVV10", "program": "our DFT code", "energy_above_hull_meV_per_atom": 28, "magnetic_order": "antiferromagnetic", "kind_of_order_is_decided_in_this_method": false}, "notes_on_the_results": {"notes": ["The remaining notes are on the crystal's structure and ground state.", "The magnetic order is undecided, since the lowest states are too close to rank with confidence.", "In its magnetic order, a distortion strains the crystal by up to 0.2% and shifts atoms by up to 0.01 Å, which is averaged out in the structure that is given.", "Spin–orbit coupling takes the ground state's density of states at the Fermi level from 0.41 to 0.51 per eV per atom."]}, "run_times": {"this_property": ["Our DFT code, r²SCAN+rVV10 single point with Bader charges (20 atoms, 192 k-points, spin-polarised): 7.8 min on 16 vCPUs (Intel Xeon)."]}}